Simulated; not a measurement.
{"formula": "ZrAu2Zn2", "space_group": "Cmcm", "property": "optical response and colour of a metal", "method": {"name": "r²SCAN", "program": "dft", "known_error": "In our tests on 21 metals, its reflectance near 633 nm missed the measured one by 4 percentage points in the median, but by 19 to 28 in copper, TiN and AuAl₂, and in an earlier test by 38 in VN."}, "notes": ["The spectrum is that of independent particles, without local fields or spin–orbit coupling. The free electrons' damping isn't calculated, but taken as 0.1 eV. The transitions between bands are smeared by 0.1 eV, and their lifetimes, which would smooth peaks and dips, are left out.", "A reflectance is a flat surface's at normal incidence, and the colour is that of its mirror reflection in daylight. They and ε are means over polarisations. The film is free-standing and has that mean ε, and the sunlight is AM1.5G. The sphere is far smaller than the wavelength, and a value for a range is a mean over photon energy.", "r²SCAN puts the filled d bands of Au too high, so any transitions from them begin too low, in a true metal by some tenths of an eV.", "The lowest plasmon is taken as the first energy at which ε₁ rises through zero with an ε₂ under 2, or under 5 if that zero is sharp. The strongest peak of energy loss can lie far higher. Over 8 eV ε₁ often grazes zero, so the plasmon can be many eV wide, and another zero could have counted. Its energy hasn't been tested against measurement."], "structure": {"cell": {"a": 4.372, "b": 17.216, "c": 4.552}, "sites": [["Zr", "4c", 0, 0.1465, 0.25], ["Au", "4c", 0, 0.7478, 0.25], ["Au", "4c", 0, 0.9501, 0.25], ["Zn", "4c", 0, 0.3524, 0.25], ["Zn", "4c", 0, 0.5403, 0.25]], "relaxed_in": "r²SCAN", "starting_structure": "a calculated one from the Alexandria database"}, "values": {"unscreened_plasma_energy_of_free_electrons_eV": 4.39, "least_unscreened_plasma_energy_over_polarisations_eV": 3.27, "polarisation_of_plasmon_and_onset": "along c", "lowest_plasmon_eV": 12.67, "interband_onset_eV": null, "reflectance_percent": {"450 nm": 48, "550 nm": 54, "633 nm": 54, "650 nm": 53}, "permittivity_at_633_nm": {"ε1": 0.74, "ε2": 20}, "interband_ε2": {"0.5 eV": 36, "0.75 eV": 42, "1 eV": 42, "1.25 eV": 31, "1.5 eV": 25, "2 eV": 20, "3 eV": 15, "5 eV": 9.3}, "colour_CIELAB": {"L*": 78, "a*": -1, "b*": 5, "C*": 5}, "sunlight_absorbed_by_an_opaque_piece_percent": 42, "daylight_through_a_10_nm_film_percent": 24, "width_of_hyperbolic_range_eV": 0.0, "absorption_of_a_small_sphere_in_water_um2_per_um3": {"400 to 700 nm": 15, "700 to 1350 nm": 5.2}, "mean_interband_ε2_from_800_to_2500_nm": 36}, "ground_state": {"method": "r²SCAN", "program": "dft", "energy_above_hull_meV_per_atom": 39, "magnetic_order": "none"}, "notes_on_the_results": {"notes": ["The free electrons' plasma energy is 4.39 eV (4.5 along a, 3.3 along b and 5.2 along c). The plasmon is given for light polarised along c, where the crystal conducts best. That polarisation's ε₁ first rises through zero at 2.38 eV, but with an ε₂ of 14 that is too damped to count as a plasmon. The lowest zero that is sharp, or has little loss, is the plasmon at 12.67 eV.", "Up to 8 eV, the mean ε₂ of the transitions between bands has a local peak of 43 at 0.9 eV. For light polarised along c, the ε₂ of the transitions between bands is already over 1 at 0.3 eV, the lowest energy that is looked at, so no onset is given. A clear window, in which it stays under 1 just above the plasmon, is looked for only where the plasmon lies under 5 eV.", "At 633 nm, by axis, ε is 3.1 + 20i along a, 0.93 + 23i along b and −1.7 + 18i along c. Depending on the polarisation, it reflects 51% along a, 55% along b and 54% along c, a contrast of 4 points.", "The absorption of a small sphere of it in water has no strong, clear peak between 0.5 and 5 eV, but rises to 59 μm² per μm³ by 5 eV. The sphere's plasmon needs ε₁ near −3.5 and a small ε₂.", "From 1.09 eV to 3.65 eV, ε₁ is negative for one polarisation and positive for another, and that is the widest of several such stretches. But to count as hyperbolic it has to be larger in size than ε₂ in both, and no such range is 0.05 eV wide. Within that stretch it comes nearest at 2.72 eV, where ε is 3.7 + 14i along a, −3.8 + 14i along b and 1.1 + 15i along c."]}, "run_times": {"this_property": ["r²SCAN single point with independent-particle optics (10 atoms, 384 k-points, 192-point k-mesh for the optics, 137 bands, k·p interpolation between the k-points): 1.8 min on 4 vCPUs (AMD EPYC)."]}}